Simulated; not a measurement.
{"formula": "SnNb2O6", "space_group": "C2/c", "property": "Seebeck coefficient against doping and temperature", "of": {"carriers": "electrons"}, "method": {"name": "Boltzmann equation at a constant relaxation time, on r²SCAN's bands with spin–orbit coupling", "program": "The DFT code and BoltzTraP2 26.3.1", "known_error": "In our only tests with gaps over 1 eV in r²SCAN, on three oxides and TiCoSb, whose gaps reach 2.2 eV, it fell short of all 14 measured coefficients, typically by a third. Our checks add no k-points between the lines that a note describes, so a value can occasionally be off by several times what they show, above all where many bands cross near an edge, as in a supercell."}, "notes": ["Each mass is that of one parabolic band with as many electrons and the same conductivity or Seebeck coefficient.", "The values without an axis are for grains of all orientations side by side. In so low a symmetry the axes are the conductivity's principal ones, which are found anew at each doping and temperature.", "While one sign of carrier conducts, the coefficient depends on how the relaxation time changes with energy, and not on its length. The second set of values has scattering in proportion to the density of states, which in doped crystals missed measurements by more, nearly always falling short, and sometimes had the wrong sign.", "Doping only moves the Fermi level in the static crystal's bands, which is crude at 10²¹ per cm³. Phonon drag and polarons are left out, and whether the crystal can be so doped or so heated isn't calculated.", "The remaining notes are on the crystal's structure and ground state.", "The gap in r²SCAN is typically 20 to 30% too narrow, by our tests."], "caution": "Some of these results are doubtful; see the notes after them.", "structure": {"cell": {"a": 17.168, "b": 4.892, "c": 5.586, "beta": 91.39}, "sites": [["Sn", "4e", 0, 0.2273, 0.25], ["Nb", "8f", 0.1699, 0.2407, 0.6749], ["O", "8f", 0.0729, 0.0804, 0.5929], ["O", "8f", 0.1435, 0.4602, 0.9269], ["O", "8f", 0.2191, 0.0609, 0.3508]], "relaxed_in": "r²SCAN", "starting_structure": "a measured one from the Crystallography Open Database"}, "values": {"net_doping_per_cm3": [1e+18, 1e+19, 1e+20, 1e+21], "seebeck_coefficient_microvolt_per_K": {"300 K": [-696, -498, -302, -122], "600 K": [-769, -570, -372, -178], "900 K": [-808, -610, -411, -215]}, "seebeck_coefficient_with_scattering_by_density_of_states_microvolt_per_K": {"300 K": [-638, -440, -245, -80], "600 K": [-733, -535, -338, -153], "900 K": [-785, -587, -390, -199]}, "seebeck_coefficient_by_axis_microvolt_per_K": {"best conducting": {"300 K": [-714, -516, -320, -136], "600 K": [-776, -578, -379, -181], "900 K": [-804, -606, -407, -208]}, "second": {"300 K": [-680, -482, -286, -106], "600 K": [-760, -562, -364, -174], "900 K": [-813, -615, -417, -225]}, "third": {"300 K": [-683, -485, -289, -112], "600 K": [-764, -566, -368, -176], "900 K": [-810, -611, -413, -219]}}, "conductivity_over_relaxation_time_1e18_per_ohm_m_s": {"300 K": [0.012, 0.12, 1.1, 9.4], "600 K": [0.008, 0.08, 0.79, 7.0], "900 K": [0.0063, 0.063, 0.62, 5.7]}, "conductivity_over_relaxation_time_by_axis_1e18_per_ohm_m_s": {"best conducting": {"300 K": [0.016, 0.16, 1.6, 14], "600 K": [0.012, 0.12, 1.2, 11], "900 K": [0.0096, 0.096, 0.95, 8.8]}, "second": {"300 K": [0.013, 0.13, 1.3, 9.5], "600 K": [0.0081, 0.081, 0.79, 6.8], "900 K": [0.0063, 0.063, 0.62, 5.7]}, "third": {"300 K": [0.006, 0.059, 0.57, 4.4], "600 K": [0.0038, 0.038, 0.37, 3.2], "900 K": [0.003, 0.03, 0.29, 2.7]}}, "undoped_seebeck_coefficient_microvolt_per_K": {"900 K": 560}, "undoped_seebeck_coefficient_with_scattering_by_density_of_states_microvolt_per_K": {"900 K": 989}, "undoped_seebeck_coefficient_by_axis_microvolt_per_K": {"best conducting": {"900 K": 841}, "second": {"900 K": 644}, "third": {"900 K": -320}}, "undoped_conductivity_over_relaxation_time_1e18_per_ohm_m_s": {"900 K": 8.3e-05}, "undoped_conductivity_over_relaxation_time_by_axis_1e18_per_ohm_m_s": {"best conducting": {"900 K": 0.00015}, "second": {"900 K": 5.2e-05}, "third": {"900 K": 5.1e-05}}, "undoped_carriers_of_each_sign_per_cm3": {"900 K": 3300000000000000.0}, "fermi_level_above_the_conduction_band_bottom_eV": {"300 K": [-0.15, -0.09, -0.03, 0.05], "600 K": [-0.36, -0.24, -0.12, 0.01], "900 K": [-0.58, -0.41, -0.23, -0.03]}, "conductivity_mass_in_electron_masses": {"300 K": [2.4, 2.4, 2.5, 3.0], "600 K": [3.5, 3.5, 3.6, 4.0], "900 K": [4.5, 4.5, 4.5, 4.9]}, "seebeck_mass_in_electron_masses": {"300 K": [4.8, 4.8, 4.8, 4.6], "600 K": [4.2, 4.2, 4.2, 4.0], "900 K": [3.8, 3.8, 3.8, 3.6]}, "highest_power_factor_over_relaxation_time_1e10_W_per_m_K2_s": {"300 K": 15, "600 K": 22, "900 K": 27}, "doping_at_that_power_factor_per_cm3": {"300 K": 5e+20, "600 K": 9e+20, "900 K": 1e+21}, "seebeck_coefficient_at_that_power_factor_microvolt_per_K": {"300 K": -170, "600 K": -184, "900 K": -215}, "gap_of_these_bands_eV": 1.92}, "ground_state": {"method": "r²SCAN", "program": "dft", "energy_above_hull_meV_per_atom": 0, "magnetic_order": "none"}, "notes_on_the_results": {"notes": ["The bands have a gap of 1.92 eV, against a gap of 1.93 eV without spin–orbit coupling.", "Within 0.3 eV of their bottom, the conduction bands have minima at a point near k = (0.99, 0.27, −0.15) (4 valleys), at a point near k = (0.99, 0.13, 0) (2 valleys, 0.19 eV higher), at a point near k = (0.1, 0.4, −0.03) (2 valleys, 0.19 eV higher), at the zone-boundary point k = (1, 0, 0) (one valley, 0.27 eV higher) and further off at other points. Here k is in the reciprocal axes of the conventional cell. Valleys with a barrier of under 15 meV between them count as one. Where two bands cross, the interpolation can make the crossing look like a valley.", "The sums count the calculated bands' states within 1.2 eV of the band edges, with BoltzTraP2's limit on the Fermi function's argument (fd._FD_XMAX) set to 60. For the second set, our script finds the mean squared velocity at each energy in bins of 0.005 meV, on up to eight randomly shifted k-meshes.", "BoltzTraP2 interpolated the bands from 1,171 k-points that symmetry leaves distinct, and misses further points near the edges by about 1 meV. The crystal's lattice planes lie up to 8.6 Å apart, so each k-point near a band edge was put on a line of 16 across the zone, at right angles to those planes. As a check, the sums were repeated with lines of half as many, and with a Fourier series that is smoother from one line to the next, each time with other random shifts. That changes the given tables of Seebeck coefficients and conductivities by 1% or less, with a coefficient's size taken as at least 86 μV/K and at most 500.", "The undoped values hang on the gap, and the coefficient above all on the assumption that electrons and holes have the same relaxation time. At 900 K they hold only for a perfect crystal, since a real one's defects can outnumber so few carriers. At 300 and 600 K so few carriers cross the gap that they aren't given.", "The highest power factor is sought among the dopings of 10¹⁷ to 10²¹ per cm³ that give the coefficient the carriers' own sign, and leave the Fermi level within 0.5 eV of the gap. At 900 K it is still rising at one of those limits."]}, "run_times": {"this_property": ["r²SCAN+SOC single point with band energies, 6 runs (18 atoms, 36 k-points): from 2.1 min (bands at 164 k-points) to 20 min (bands at 248 k-points) on 16 vCPUs, summing to 55 min.", "BoltzTraP2, band interpolation and Boltzmann transport, 3 runs (18 atoms, 8 bands): from 15 s (593 irreducible k-points) to 21 s (1,171 irreducible k-points) on 4 vCPUs (AMD EPYC), summing to 54 s.", "BoltzTraP2, band interpolation and search for valleys (18 atoms, 8 bands, 185 irreducible k-points): 2 s on 4 vCPUs (Intel Xeon).", "Together these used 15 vCPU-hours."]}}